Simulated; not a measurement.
{"series": "added N, on bare Cu(100)", "what_changes": "the coverage", "about": "These values are gathered from the members' own records, and the series may have further members that aren't given here. A pair of members is compared in the methods that have both. The methods disagree on it if two put it in opposite orders, each by more than any stated margin, and it's otherwise too close to tell if one is within that margin. Signs are counted likewise. A percentage is null where the mean size is within the margin. Agreement between methods doesn't show that they're right.", "quantities": [{"quantity": "the mean energy of 1/2 N₂(g) → N(surface), in eV", "methods_and_checks": ["r²SCAN+rVV10, on the lowest structures that a search on learned potentials and DFT's relaxations found. A mean or a change counts from the starting surface. RPBE and rev-vdW-DF2 are single points on the r²SCAN+rVV10 structures and lattice, and of those only rev-vdW-DF2 has dispersion. The cell keeps the untreated lattice, so a modified layer can be strained. Energies have no zero-point, thermal or spin–orbit terms, and none is a barrier. Against measurements, r²SCAN+rVV10 overbound atoms on metals by a mean 12% of their bonds (28% for halogens), where RPBE erred by 5%, and its shifts of levels were off by 38%. Both missed our marks."], "members": [{"member": "1.0 per nm², or 1/16 for each (1×1) cell of the unreconstructed face", "note": "The added atoms lie on the surface, and break none of its back bonds.", "r²SCAN+rVV10": 0.18, "RPBE": 0.99, "rev-vdW-DF2": 0.48}, {"member": "3.9 per nm², or 1/4 for each (1×1) cell of the unreconstructed face", "note": "The added atoms lie on the surface, and break none of its back bonds.", "r²SCAN+rVV10": 0.06, "RPBE": 0.85, "rev-vdW-DF2": 0.34}, {"member": "7.9 per nm², or 1/2 for each (1×1) cell of the unreconstructed face", "note": "The added atoms lie on the surface, and break none of its back bonds.", "r²SCAN+rVV10": 0.05, "RPBE": 0.91, "rev-vdW-DF2": 0.36}, {"member": "11.8 per nm², or 3/4 for each (1×1) cell of the unreconstructed face", "note": "Back bonds broken in the cell: 0. Added atoms that lie beneath a neighbour: 4. Its own record lists a doubt.", "r²SCAN+rVV10": 0.55, "RPBE": 1.39, "rev-vdW-DF2": 0.82}, {"member": "15.8 per nm², or 1 for each (1×1) cell of the unreconstructed face", "note": "Back bonds broken in the cell: 56. Added atoms that lie beneath a neighbour: 12. Atoms other than H, N, O, S and halogens that lie over 1.2 Å from the starting places that they best match: 16 Cu (up to 1.8 Å; 4 lifted by over 1.5 Å, and at most 1.8). With so many moved, another matching of the atoms could give far fewer broken and new bonds.", "r²SCAN+rVV10": 0.71, "RPBE": 1.34, "rev-vdW-DF2": 0.86}], "agreement": {"margin": 0.03, "all methods": {"on_each_member's_sign": {"agree": 5, "disagree": 0}, "on_each_pair's_order": {"agree": 8, "disagree": 1, "too_close_to_tell": 1}}, "RPBE against r²SCAN+rVV10": {"on_each_member's_sign": {"agree": 5, "disagree": 0}, "on_each_pair's_order": {"agree": 8, "disagree": 1, "too_close_to_tell": 1}, "mean_difference": 0.786, "mean_absolute_difference_as_percent_of_the_mean_size": 253.5, "mean_absolute_difference_in_changes_between_members_as_percent_of_their_mean_size": 28.2}, "rev-vdW-DF2 against r²SCAN+rVV10": {"on_each_member's_sign": {"agree": 5, "disagree": 0}, "on_each_pair's_order": {"agree": 9, "disagree": 0, "too_close_to_tell": 1}, "mean_difference": 0.262, "mean_absolute_difference_as_percent_of_the_mean_size": 84.5, "mean_absolute_difference_in_changes_between_members_as_percent_of_their_mean_size": 19.3}}}, {"quantity": "the change of the work function, in eV", "methods_and_checks": [{"for": ["1.0 per nm², or 1/16 for each (1×1) cell of the unreconstructed face", "3.9 per nm², or 1/4 for each (1×1) cell of the unreconstructed face", "7.9 per nm², or 1/2 for each (1×1) cell of the unreconstructed face"], "about": "r²SCAN+rVV10, on the lowest structures that a search on learned potentials and DFT's relaxations found. A mean or a change counts from the starting surface. RPBE and rev-vdW-DF2 are single points on the r²SCAN+rVV10 structures and lattice, and of those only rev-vdW-DF2 has dispersion. The cell keeps the untreated lattice, so a modified layer can be strained. Energies have no zero-point, thermal or spin–orbit terms, and none is a barrier. Against measurements, r²SCAN+rVV10 overbound atoms on metals by a mean 12% of their bonds (28% for halogens), where RPBE erred by 5%, and its shifts of levels were off by 38%. Both missed our marks."}, {"for": ["11.8 per nm², or 3/4 for each (1×1) cell of the unreconstructed face", "15.8 per nm², or 1 for each (1×1) cell of the unreconstructed face"], "about": "r²SCAN+rVV10, on the lowest structures that a search on learned potentials and DFT's relaxations found. A mean or a change counts from the starting surface. RPBE and rev-vdW-DF2 are single points on the r²SCAN+rVV10 structures and lattice, and of those only rev-vdW-DF2 has dispersion. The cell keeps the untreated lattice, so a modified layer can be strained. Energies have no zero-point, thermal or spin–orbit terms, and none is a barrier. Against measurements, r²SCAN+rVV10 overbound atoms on metals by a mean 12% of their bonds (28% for halogens), where RPBE erred by 5%, and its shifts of levels were off by 38%. Both missed our marks. A rebuilt layer's shift of levels depends on the structure that its search ended in, which all the methods share. In 76 such layers a second search moved it by a mean 22% (0.24 eV) in r²SCAN+rVV10, and by up to 2 eV, with a change of sign. It moved 78 plain overlayers' shifts by a mean 4%, and seven of those by 0.05 to 0.5 eV."}], "members": [{"member": "1.0 per nm², or 1/16 for each (1×1) cell of the unreconstructed face", "r²SCAN+rVV10": 0.1, "RPBE": 0.08, "rev-vdW-DF2": 0.09}, {"member": "3.9 per nm², or 1/4 for each (1×1) cell of the unreconstructed face", "r²SCAN+rVV10": 0.18, "RPBE": 0.15, "rev-vdW-DF2": 0.17}, {"member": "7.9 per nm², or 1/2 for each (1×1) cell of the unreconstructed face", "r²SCAN+rVV10": 0.15, "RPBE": 0.09, "rev-vdW-DF2": 0.14}, {"member": "11.8 per nm², or 3/4 for each (1×1) cell of the unreconstructed face", "note": "Its own record lists a doubt.", "r²SCAN+rVV10": 0.01, "RPBE": -0.04, "rev-vdW-DF2": 0.01}, {"member": "15.8 per nm², or 1 for each (1×1) cell of the unreconstructed face", "r²SCAN+rVV10": 0.27, "RPBE": 0.21, "rev-vdW-DF2": 0.25}], "agreement": {"margin": 0.03, "all methods": {"on_each_member's_sign": {"agree": 4, "disagree": 0, "too_close_to_tell": 1}, "on_each_pair's_order": {"agree": 8, "disagree": 0, "too_close_to_tell": 2}}, "RPBE against r²SCAN+rVV10": {"on_each_member's_sign": {"agree": 4, "disagree": 0, "too_close_to_tell": 1}, "on_each_pair's_order": {"agree": 8, "disagree": 0, "too_close_to_tell": 2}, "mean_difference": -0.044, "mean_absolute_difference_as_percent_of_the_mean_size": 31.0, "mean_absolute_difference_in_changes_between_members_as_percent_of_their_mean_size": 18.3}, "rev-vdW-DF2 against r²SCAN+rVV10": {"on_each_member's_sign": {"agree": 4, "disagree": 0, "too_close_to_tell": 1}, "on_each_pair's_order": {"agree": 9, "disagree": 0, "too_close_to_tell": 1}, "mean_difference": -0.01, "mean_absolute_difference_as_percent_of_the_mean_size": 7.0, "mean_absolute_difference_in_changes_between_members_as_percent_of_their_mean_size": 6.7}}}, {"quantity": "the energy to take off Cu(g), in eV", "methods_and_checks": ["r²SCAN+rVV10. Each value is one local removal from the lowest structure that a search found, with ligands from within 5 Å. What stays behind was only relaxed, so a value is an upper bound, and can jump by several eV between members with the atom that was within reach and how well its hole heals. All the methods share those structures, so their agreement doesn't make such a jump a trend in etching. None has been checked against a measurement. RPBE and rev-vdW-DF2 are single points on the r²SCAN+rVV10 structures and lattice, and of those only rev-vdW-DF2 has dispersion. The cell keeps the untreated lattice, so a modified layer can be strained. Energies have no zero-point, thermal or spin–orbit terms, and none is a barrier."], "members": [{"member": "1.0 per nm², or 1/16 for each (1×1) cell of the unreconstructed face", "note": "Bonds cut: 8 Cu–Cu and 1 Cu–N.", "r²SCAN+rVV10": 5.03, "RPBE": 3.64, "rev-vdW-DF2": 4.33}, {"member": "3.9 per nm², or 1/4 for each (1×1) cell of the unreconstructed face", "note": "Bonds cut: 8 Cu–Cu and 1 Cu–N.", "r²SCAN+rVV10": 4.91, "RPBE": 3.44, "rev-vdW-DF2": 4.19}, {"member": "7.9 per nm², or 1/2 for each (1×1) cell of the unreconstructed face", "note": "Bonds cut: 8 Cu–Cu and 2 Cu–N.", "r²SCAN+rVV10": 4.71, "RPBE": 3.24, "rev-vdW-DF2": 3.98}, {"member": "11.8 per nm², or 3/4 for each (1×1) cell of the unreconstructed face", "note": "Bonds cut: 8 Cu–Cu and 2 Cu–N. Its own record lists a doubt.", "r²SCAN+rVV10": 4.46, "RPBE": 2.98, "rev-vdW-DF2": 3.74}, {"member": "15.8 per nm², or 1 for each (1×1) cell of the unreconstructed face", "note": "Bonds cut: 5 Cu–Cu and 2 Cu–N.", "r²SCAN+rVV10": 4.87, "RPBE": 3.32, "rev-vdW-DF2": 4.13}], "agreement": {"margin": 0.03, "all methods": {"on_each_member's_sign": {"agree": 5, "disagree": 0}, "on_each_pair's_order": {"agree": 10, "disagree": 0}}, "RPBE against r²SCAN+rVV10": {"on_each_member's_sign": {"agree": 5, "disagree": 0}, "on_each_pair's_order": {"agree": 10, "disagree": 0}, "mean_difference": -1.47, "mean_absolute_difference_as_percent_of_the_mean_size": 30.7, "mean_absolute_difference_in_changes_between_members_as_percent_of_their_mean_size": 24.6}, "rev-vdW-DF2 against r²SCAN+rVV10": {"on_each_member's_sign": {"agree": 5, "disagree": 0}, "on_each_pair's_order": {"agree": 10, "disagree": 0}, "mean_difference": -0.722, "mean_absolute_difference_as_percent_of_the_mean_size": 15.1, "mean_absolute_difference_in_changes_between_members_as_percent_of_their_mean_size": 6.7}}}]}